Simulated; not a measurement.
{"formula": "KEuPO4", "space_group": "Pnma", "property": "phonon spectrum", "method": {"name": "harmonic phonons by finite displacements in r²SCAN", "program": "Our DFT code for the forces and phonopy 4.13 for the interpolation, with our own scripts for the force constants and sums", "known_error": "In our tests of r²SCAN, 11 of 136 crystals with a measured structure had an imaginary mode, and in 7 crystals whose lowest mode was at 20i to 73i cm⁻¹, VASP's lay within 9 cm⁻¹ of it."}, "notes": ["The force constants are from frozen waves at 8 distinct wavevectors, on a superlattice that is at least 11 Å across.", "The LO–TO splitting is from Born charges and ε∞ found by perturbation theory in our DFT code with PBEsol+U, on the crystal as relaxed in PBEsol+U, with a U of 8.8 eV on Eu, so the longitudinal modes and the highest frequency are less sure than the rest.", "The optical frequencies at Γ are without the shift of the longitudinal modes.", "The zone's boundary is listed only where a wave doubles the cell.", "The dispersion's lines are in the reciprocal axes of the conventional cell, and run from Γ up to the wave that doubles the primitive cell. A point with * is interpolated, which is least sure for the lowest branches, and can make a real mode imaginary. At ζ = 0 the longitudinal modes have their shift for that direction.", "A negative frequency is an imaginary one.", "Wavevectors q are in the reciprocal axes of the conventional cell.", "The remaining notes are on the crystal's structure and ground state.", "r²SCAN can make the volume of a compound of divalent Eu 5% too small.", "r²SCAN puts europium's filled 4f states too high, so the real gap may be much wider than r²SCAN's.", "r²SCAN can choose the wrong magnetic order, or give one to a crystal that really has none."], "caution": "Some of these results are doubtful; see the notes after them.", "structure": {"cell": {"a": 7.335, "b": 5.539, "c": 9.638}, "sites": [["K", "4c", 0.1564, 0.25, 0.0845], ["Eu", "4c", -0.0024, 0.25, 0.6954], ["P", "4c", 0.2274, 0.25, 0.4167], ["O", "4c", 0.0175, 0.25, 0.4236], ["O", "4c", 0.306, 0.25, 0.5661], ["O", "8d", 0.2078, 0.5212, 0.8393]], "relaxed_in": "r²SCAN", "starting_structure": "a calculated one from the Materials Project"}, "values": {"has_imaginary_modes": true, "most_imaginary_frequency_cm-1": -49, "most_imaginary_at": "Γ", "highest_frequency_cm-1": 1097, "optical_frequencies_at_gamma_cm-1": [-49, 55, 60, 64, 67, 89, 93, 93, 93, 113, 119, 122, 126, 126, 128, 134, 137, 138, 147, 147, 149, 154, 158, 158, 159, 163, 173, 173, 174, 176, 176, 179, 186, 190, 190, 193, 193, 195, 197, 201, 203, 209, 215, 222, 226, 395, 399, 408, 409, 414, 416, 425, 435, 549, 551, 552, 555, 555, 558, 558, 560, 565, 568, 571, 582, 931, 933, 934, 934, 995, 1002, 1008, 1008, 1012, 1012, 1012, 1023, 1041, 1042, 1066, 1082], "highest_longitudinal_frequency_at_gamma_cm-1": 1094, "frequencies_at_zone_boundary_cm-1": {"q = (0, 0, 1/2)": [-29, -29, 43, 43, 50, 50, 81, 81, 85, 85, 99, 99, 108, 108, 126, 126, 127, 127, 136, 136, 141, 141, 143, 143, 157, 157, 158, 158, 170, 170, 178, 178, 182, 182, 185, 185, 191, 191, 198, 198, 199, 199, 202, 202, 207, 207, 248, 248, 397, 397, 411, 411, 413, 413, 430, 430, 550, 550, 556, 556, 559, 559, 559, 559, 566, 566, 581, 581, 932, 932, 934, 934, 1002, 1002, 1008, 1008, 1012, 1012, 1030, 1030, 1053, 1053, 1088, 1088], "q = (1/2, 0, 0)": [15, 15, 56, 56, 59, 59, 74, 74, 89, 89, 98, 98, 103, 103, 126, 126, 132, 132, 139, 139, 143, 143, 156, 156, 159, 159, 166, 166, 169, 169, 173, 173, 174, 174, 186, 186, 187, 187, 191, 191, 193, 193, 210, 210, 210, 210, 237, 237, 402, 402, 406, 406, 413, 413, 432, 432, 552, 552, 552, 552, 555, 555, 557, 557, 573, 573, 578, 578, 933, 933, 934, 934, 998, 998, 1009, 1009, 1010, 1010, 1028, 1028, 1060, 1060, 1076, 1076], "q = (1/2, 0, 1/2)": [31, 31, 51, 51, 69, 69, 77, 77, 82, 82, 106, 106, 106, 106, 126, 126, 137, 137, 138, 138, 140, 140, 156, 156, 158, 158, 163, 163, 165, 165, 169, 169, 174, 174, 187, 187, 187, 187, 195, 195, 198, 198, 200, 200, 222, 222, 228, 228, 404, 404, 405, 405, 416, 416, 432, 432, 552, 552, 554, 554, 554, 554, 557, 557, 571, 571, 577, 577, 933, 933, 933, 933, 1007, 1007, 1010, 1010, 1010, 1010, 1020, 1020, 1067, 1067, 1069, 1069], "q = (0, 1/2, 1/2)": [47, 47, 72, 72, 74, 74, 83, 83, 92, 92, 103, 103, 118, 118, 119, 119, 127, 127, 127, 127, 142, 142, 146, 146, 163, 163, 166, 166, 171, 171, 181, 181, 186, 186, 187, 187, 197, 197, 197, 197, 206, 206, 213, 213, 215, 215, 225, 225, 404, 404, 404, 404, 421, 421, 426, 426, 546, 546, 556, 556, 564, 564, 566, 566, 569, 569, 571, 571, 930, 930, 932, 932, 996, 996, 1000, 1000, 1025, 1025, 1034, 1034, 1040, 1040, 1096, 1096], "q = (0, 1/2, 0)": [53, 53, 61, 61, 81, 81, 85, 85, 89, 89, 105, 105, 114, 114, 121, 121, 129, 129, 136, 136, 136, 136, 151, 151, 162, 162, 165, 165, 174, 174, 180, 180, 182, 182, 193, 193, 195, 195, 200, 200, 206, 206, 209, 209, 213, 213, 222, 222, 402, 402, 408, 408, 417, 417, 429, 429, 549, 549, 555, 555, 562, 562, 567, 567, 567, 567, 571, 571, 931, 931, 931, 931, 998, 998, 1001, 1001, 1027, 1027, 1028, 1028, 1044, 1044, 1094, 1094], "q = (1/2, 1/2, 0)": [66, 66, 66, 66, 82, 82, 82, 82, 99, 99, 99, 99, 125, 125, 125, 125, 143, 143, 143, 143, 154, 154, 154, 154, 166, 166, 166, 166, 168, 168, 168, 168, 181, 181, 181, 181, 196, 196, 196, 196, 200, 200, 200, 200, 219, 219, 219, 219, 410, 410, 410, 410, 421, 421, 421, 421, 551, 551, 551, 551, 557, 557, 557, 557, 573, 573, 573, 573, 931, 931, 931, 931, 999, 999, 999, 999, 1034, 1034, 1034, 1034, 1062, 1062, 1062, 1062], "q = (1/2, 1/2, 1/2)": [69, 69, 69, 69, 81, 81, 81, 81, 97, 97, 97, 97, 124, 124, 124, 124, 140, 140, 140, 140, 151, 151, 151, 151, 163, 163, 163, 163, 167, 167, 167, 167, 183, 183, 183, 183, 195, 195, 195, 195, 206, 206, 206, 206, 221, 221, 221, 221, 410, 410, 410, 410, 420, 420, 420, 420, 552, 552, 552, 552, 557, 557, 557, 557, 572, 572, 572, 572, 931, 931, 931, 931, 998, 998, 998, 998, 1031, 1031, 1031, 1031, 1065, 1065, 1065, 1065]}, "dispersion_cm-1": {"(ζ, 0, 0)": {"ζ = 0": [-49, 0, 0, 0, 55, 60, 64, 67, 89, 93, 93, 93, 113, 119, 122, 126, 126, 130, 134, 137, 138, 147, 147, 149, 154, 158, 158, 159, 163, 173, 173, 174, 175, 176, 179, 189, 190, 193, 193, 195, 197, 199, 203, 209, 215, 222, 222, 269, 395, 399, 408, 409, 414, 416, 425, 435, 549, 551, 552, 555, 558, 558, 560, 565, 565, 571, 580, 582, 932, 933, 934, 935, 995, 1002, 1007, 1008, 1011, 1012, 1012, 1041, 1042, 1066, 1077, 1089], "ζ = 1/4*": [-40, 29, 30, 54, 56, 58, 68, 71, 82, 88, 96, 97, 111, 114, 125, 126, 129, 135, 135, 136, 144, 144, 145, 156, 157, 160, 161, 162, 165, 170, 171, 173, 175, 180, 185, 186, 188, 189, 190, 193, 194, 200, 204, 208, 213, 219, 224, 259, 397, 401, 407, 409, 412, 420, 422, 436, 550, 552, 552, 554, 555, 557, 559, 561, 569, 572, 580, 580, 933, 933, 934, 935, 995, 1000, 1008, 1009, 1011, 1011, 1015, 1038, 1049, 1068, 1071, 1085], "ζ = 1/2": [15, 15, 56, 56, 59, 59, 74, 74, 89, 89, 98, 98, 103, 103, 126, 126, 132, 132, 139, 139, 143, 143, 156, 156, 159, 159, 166, 166, 169, 169, 173, 173, 174, 174, 186, 186, 187, 187, 191, 191, 193, 193, 210, 210, 210, 210, 237, 237, 402, 402, 406, 406, 413, 413, 432, 432, 552, 552, 552, 552, 555, 555, 557, 557, 573, 573, 578, 578, 933, 933, 934, 934, 998, 998, 1009, 1009, 1010, 1010, 1028, 1028, 1060, 1060, 1076, 1076]}, "(0, ζ, 0)": {"ζ = 0": [-49, 0, 0, 0, 55, 60, 64, 89, 93, 93, 93, 110, 113, 119, 122, 126, 126, 128, 134, 137, 138, 147, 147, 149, 154, 158, 158, 159, 163, 173, 173, 175, 175, 176, 179, 186, 190, 193, 193, 195, 197, 201, 203, 209, 215, 222, 226, 255, 395, 399, 408, 409, 414, 416, 425, 435, 549, 552, 555, 555, 558, 558, 560, 565, 565, 568, 571, 582, 931, 933, 934, 935, 995, 1002, 1008, 1011, 1012, 1012, 1023, 1041, 1042, 1066, 1082, 1094], "ζ = 1/4*": [25, 41, 48, 55, 63, 73, 74, 84, 87, 90, 96, 103, 116, 119, 124, 126, 127, 134, 136, 137, 141, 144, 150, 150, 153, 160, 163, 164, 166, 170, 174, 180, 182, 185, 187, 188, 194, 197, 197, 198, 198, 202, 205, 206, 208, 216, 217, 246, 399, 403, 406, 411, 412, 418, 423, 434, 548, 550, 554, 555, 559, 560, 565, 566, 568, 568, 569, 577, 930, 932, 932, 933, 994, 1000, 1006, 1007, 1018, 1021, 1024, 1036, 1042, 1056, 1084, 1096], "ζ = 1/2": [53, 53, 61, 61, 81, 81, 85, 85, 89, 89, 105, 105, 114, 114, 121, 121, 129, 129, 136, 136, 136, 136, 151, 151, 162, 162, 165, 165, 174, 174, 180, 180, 182, 182, 193, 193, 195, 195, 200, 200, 206, 206, 209, 209, 213, 213, 222, 222, 402, 402, 408, 408, 417, 417, 429, 429, 549, 549, 555, 555, 562, 562, 567, 567, 567, 567, 571, 571, 931, 931, 931, 931, 998, 998, 1001, 1001, 1027, 1027, 1028, 1028, 1044, 1044, 1094, 1094]}, "(0, 0, ζ)": {"ζ = 0": [-49, 0, 0, 0, 55, 60, 64, 67, 89, 93, 93, 94, 113, 119, 122, 126, 126, 128, 134, 138, 138, 147, 147, 149, 154, 158, 158, 159, 173, 173, 174, 175, 175, 176, 186, 189, 190, 193, 193, 195, 197, 197, 201, 209, 215, 222, 226, 262, 395, 399, 408, 409, 414, 416, 425, 435, 549, 551, 555, 555, 558, 558, 560, 561, 568, 571, 571, 582, 931, 933, 934, 935, 995, 1007, 1008, 1011, 1012, 1012, 1023, 1038, 1041, 1066, 1082, 1087], "ζ = 1/4*": [-44, 2, 23, 42, 47, 57, 62, 76, 90, 91, 92, 99, 111, 116, 123, 126, 127, 128, 136, 137, 140, 140, 145, 146, 154, 157, 160, 162, 168, 173, 176, 176, 177, 185, 185, 185, 190, 192, 194, 195, 197, 200, 201, 206, 211, 215, 235, 258, 396, 399, 409, 410, 413, 415, 426, 434, 549, 551, 555, 555, 557, 558, 559, 561, 566, 567, 577, 582, 931, 933, 934, 934, 997, 1008, 1008, 1008, 1012, 1012, 1026, 1034, 1045, 1061, 1085, 1088], "ζ = 1/2": [-29, -29, 43, 43, 50, 50, 81, 81, 85, 85, 99, 99, 108, 108, 126, 126, 127, 127, 136, 136, 141, 141, 143, 143, 157, 157, 158, 158, 170, 170, 178, 178, 182, 182, 185, 185, 191, 191, 198, 198, 199, 199, 202, 202, 207, 207, 248, 248, 397, 397, 411, 411, 413, 413, 430, 430, 550, 550, 556, 556, 559, 559, 559, 559, 566, 566, 581, 581, 932, 932, 934, 934, 1002, 1002, 1008, 1008, 1012, 1012, 1030, 1030, 1053, 1053, 1088, 1088]}}, "density_of_states": {"bin_width_cm-1": 100, "percent_of_modes": [12, 36, 8, 0, 9, 14, 0, 0, 0, 7, 12], "percent_imaginary": 0.2}, "mean_frequency_cm-1": null, "zero_point_energy_meV_per_atom": null, "vibrational_entropy_J_per_K_mol_atoms": null, "isochoric_heat_capacity_J_per_K_mol_atoms": null}, "ground_state": {"method": "r²SCAN", "program": "our DFT code", "energy_above_hull_meV_per_atom": 0, "magnetic_order": "ferromagnetic", "kind_of_order_is_decided_in_this_method": false}, "notes_on_the_results": {"notes": ["There are imaginary modes at 2 of the 8 wavevectors that were calculated. The lowest calculated mode is 49i cm⁻¹ at Γ. It has 57% of its kinetic energy on O and 34% on Eu, and moves the atoms mostly along b. O moves furthest. So the crystal would distort at 0 K, unless zero-point motion prevents it. Heat can make such a structure stable, which harmonic phonons can't show.", "The sums over the modes don't count as values, since they need every mode to be real. With every imaginary mode, which is 0.2% of all, taken as a real one of the same size, the sums over the zone give a mean frequency of 395 cm⁻¹, a zero-point energy of 73.5 meV per atom, and at 298 K an entropy of 23.0 and a heat capacity of 18.2 J/(K·mol of atoms). The lowest gap in the spectrum runs from 269 to 395 cm⁻¹.", "The forces are those of its calculated ferromagnetic order at 0 K.", "The remaining notes are on the crystal's structure and ground state.", "Going by its formulas, the lowest mixture of competing phases holds more trivalent Eu than the crystal does. r²SCAN binds that ion too weakly, and so puts the crystal too low against that mixture.", "The magnetic order is undecided, since the lowest states are too close to rank with confidence.", "The gap depends on the order: in r²SCAN and on the same k-points, another state, with opposed spins and no net moment, has a gap that is 0.17 eV wider."]}, "run_times": {"this_property": ["Our DFT code, r²SCAN single point, 110 runs (spin-polarised): from 34 s (28 atoms, 96 k-points) to 3.3 min (56 atoms, 48 k-points) on 16 vCPUs, summing to 3.7 h.", "Our DFT code, PBEsol+U single point (28 atoms, 24 k-points, spin-polarised): 26 s on 4 vCPUs (Intel Xeon).", "Our DFT code, PBEsol+U single point (28 atoms, 96 k-points, spin-polarised): 15 s on 16 vCPUs (AMD EPYC).", "Our DFT code, PBEsol+U relaxation (28 atoms, 24 k-points, spin-polarised, 5 steps): 19 s on 16 vCPUs (AMD EPYC).", "Our DFT code, PBEsol+U single point with band energies, 2 runs (28 atoms, 96 k-points, spin-polarised): 15 s (bands at 8 k-points) and 32 s (bands at 54 k-points) on 16 vCPUs (AMD EPYC).", "Our DFT code, PBEsol+U DFPT permittivity and Born charges with their ground state (28 atoms, 24 k-points, further k-points of its own for the field's response, spin-polarised): 54 s on 16 vCPUs (AMD EPYC).", "phonopy, phonon spectrum and thermal properties from given force constants (28 atoms): 6 s on 4 vCPUs (AMD EPYC).", "phonopy, phonon density of states from given force constants (28 atoms): 3 s on 4 vCPUs (AMD EPYC).", "phonopy, phonon dispersion from given force constants (28 atoms): 2 s on 4 vCPUs (AMD EPYC).", "Together these used 60 vCPU-hours."]}}